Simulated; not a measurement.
{"formula": "Sb2Se3", "space_group": "R-3c", "property": "infrared spectrum", "method": {"name": "r²SCAN+rVV10, from the harmonic vibrations at Γ and the Born charges, with the response to a field in r²SCAN", "program": "dft", "known_error": "In our tests of r²SCAN on 200 measured infrared and Raman lines of 41 crystals, half of the frequencies were within 1.6% and nine in ten within 7%, soft ones worst, but no intensity was compared with a measurement."}, "notes": ["By symmetry, the optical modes are 2A1g + 5Eg, seen in Raman spectra alone; 2A2u + 4Eu, seen in infrared spectra alone; and 2A1u + 3A2g, seen in neither.", "Only a few kinds of bond are examined in naming a mode's motion, so it may also stretch others.", "The lines are at their harmonic, transverse frequencies, and a negative one is imaginary. Stability away from Γ wasn't calculated. Intensities are areas, averaged over directions and for a mole of the formula as it's written. A relative one has the largest as 100, and is null where symmetry forbids the line. Brackets give the direction of the field that is absorbed. Only the main shares of the kinetic energy are given.", "The remaining notes are on the crystal's structure and ground state.", "The ground state's two gaps alone don't show whether spin–orbit coupling has inverted the bands."], "caution": "Some of these results are doubtful; see the notes after them.", "values": {"infrared_active_lines": 6, "strongest_line_cm-1": null}, "structure": {"cell": {"a": 7.324, "c": 19.223}, "sites": [["Sb", "12c", 0, 0, 0.1577], ["Se", "18e", 0.2922, 0, 0.25]], "relaxed_in": "r²SCAN+rVV10", "starting_structure": "a calculated one from the Alexandria database"}, "ground_state": {"method": "r²SCAN+rVV10", "program": "dft", "energy_above_hull_meV_per_atom": 115, "magnetic_order": "none"}, "notes_on_the_results": {"notes": ["In r²SCAN+rVV10 the gap is only 0.11 eV, under the 0.3 eV that we ask of an infrared spectrum. So the spectrum's numbers are only as calculated, and the instability is unsure too. None but the number of lines counts as a value.", "The mode at 31i cm⁻¹ would give the strongest line if its frequency were real.", "The Born charges, as means over directions and each element's atoms, are 6.31 for Sb and −4.21 for Se. A line's dipole needn't follow from the mean Born charges, since their principal values run from −6.22 to −0.50 for Se.", "An imaginary frequency means that in r²SCAN+rVV10 the crystal would distort along that vibration. Moving the atoms along the vibration at 31i cm⁻¹ would lower the space group to Cc or C2, or further, depending on how its components are combined.", "Spin–orbit coupling may invert the bands, and these values, which leave it out, could then be far off.", "The remaining notes are on the crystal's structure and ground state.", "The crystal lies 115 meV per atom above another structure of this formula, a measured one (COD 1537807) in space group Pnma, whose strongest bonds, judged by their lengths, form chains.", "In r²SCAN+rVV10, a gap as narrow as this crystal's is often half the real one, or less."]}, "run_times": {"this_property": ["r²SCAN+rVV10 finite-difference Γ-point phonons with their ground state, 2 runs (10 atoms): 32 s (5×5×5 k-mesh) and 1.8 min (8×8×8 k-mesh) on 16 vCPUs (AMD EPYC).", "r²SCAN DFPT permittivity and Born charges with their ground state (10 atoms, 5×5×5 k-mesh, further k-points of its own for the field's response): 2.0 min on 16 vCPUs (Intel Xeon).", "Together these used 69 vCPU-minutes."]}}